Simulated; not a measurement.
{"title": "A matched pair for the selective deposition of Mo: Mo(PhEt)₂, with no inhibitor, on Mo(110) and on chlorinated HfO₂", "precursor": "Mo(PhEt)₂ [bis(ethylbenzene)molybdenum]", "co-reactant": "H₂ [hydrogen]", "series": ["Selective deposition: each precursor, with no inhibitor, on two surfaces. The first is bare Mo(110), and the second is chlorinated monoclinic HfO₂(-111), with 2.3 terminal Cl and 6.9 bridging Cl per nm²", "Selective deposition: Mo(PhEt)₂ [bis(ethylbenzene)molybdenum], with no inhibitor, on two surfaces. The first is bare Mo(110), and the second is each member in turn"], "method": "Plane-wave PAW DFT, on periodic slabs. Learned potentials quenched any glass and proposed the poses and paths, and r²SCAN+rVV10 refined the lowest, so it gives the structures, bond lengths and charges. The other functionals' energies are single points on those structures, with hybrids only where the slab has a gap. A lower pose or path may exist, and only a few sorts of first reaction were searched.", "known_errors": "Such calculations failed our test of whether they predict a measured selectivity. A kinetic rule, which we fixed beforehand, turned their energies into a call of growth on one surface, on the other, or with no selectivity. It was right for 22 of 50 published cases (44%), where always saying “no selectivity” is right for 25. Of the 25 selective cases it got 6 and had 3 backwards, and it called 9 of the other 25 selective. Where all the functionals agreed it was right for 19 of 38. On 24 further cases it got 11, as does that same guess. This tests the slabs, the energies and that rule together, and says nothing of any one energy's accuracy. The simpler comparisons of rates that are given here weren't tested themselves, and neither they nor the methods' agreement should be read as a forecast of whether or where a film grows. Each surface is one small, ideal patch, which is taken to stay as it is. A rate is that of the most reactive site that was found, however scarce, so a face with few such sites can seem as reactive as one with many. Steps, grain boundaries, dirt, later reactions, the precursor's decomposition in the gas and the growth of nuclei are left out, so a ratio of first steps' rates isn't a film's selectivity. This method's transition states missed our check against measurements: r²SCAN+rVV10 put 18 of 19, mostly of small molecules on silicon and metals, lower against the gas than experiments do, and was off by 0.38 eV on average (76% of their mean size, or 3.7 decades in a rate at 250 °C), and rev-vdW-DF2 by 0.30 eV (59%). A second check judged r²SCAN+rVV10's mean errors by pass marks that we fixed beforehand. Its measurements are mostly of small molecules, and its desorptions mostly of weakly bound ones, near 200 K. The 55 free-energy barriers to desorption from metals were 22% off, mostly too high, which passes, but is no better than guessing one value for all (rev-vdW-DF2 was 30% off, mostly too low, and misses). Without Au and Ag r²SCAN+rVV10's error is 32%, which would miss. The 31 on bare oxides and graphite were 18% off, which passes (rev-vdW-DF2 was 29% off, and misses). The 20 prefactors of desorption were 1.5 decades off, mostly too high, which only just passes, but is no better than guessing one value for all. The 16 free-energy barriers to a first reaction on metals were 26% off, mostly too low, which misses (rev-vdW-DF2 was 26% off, mostly too low, and misses). The 14 free-energy barriers to a layer's decomposition on metals were 51% off, mostly too high, which misses, and is no better than guessing one value for all (rev-vdW-DF2 was 50% off, and misses). The worst was four times too high, in a perfect layer that left its fragments no free site, and 3 more layers gave no value. The 10 chances that a precursor reacts at a collision were 4.2 decades off, too high in 8, which misses, and is no better than guessing one value for all (rev-vdW-DF2 was 4.0 decades off, too high in 8, and misses). About half of those references are our estimates from the dose that saturates a face, whereas the calculation is for its best site. The 12 chances that H₂ or CH₄ reacts at a collision with a metal were 1.6 decades off, too high in 12, which passes (rev-vdW-DF2 was 1.0 decades off, too high in 10, and passes). The 43 full layers' densities were 27% off, which misses. On metals the outcome was right for 42 of 43 molecules that react on heating, and 18 of 27 that leave whole, which misses. Another 5 of its slowest cases hadn't ended. No rate was checked for a precursor of Mo, Ru or Hf, on a native oxide, or for any precursor on a layer.", "definitions": "Energies are electronic ones, in eV, with no zero-point term. A binding energy, a top and a reaction energy count from the surface and the molecule apart, and are negative where they lie lower. A reaction's top is its highest saddle, or what stands in for one, and its products may lie higher still. Its barrier is that top above the whole molecule's bound state, as it's given. No barrier was searched between that state and the gas or a path's start, so the desorption barrier is taken as the binding's size. A reaction's values are those of the site where its path was followed, and its product may lie lower at another. A table of the fastest reaction's rates takes each method's own fastest at each temperature. A star marks what is bound to the surface, and ·H a molecule or ligand that has taken up a hydrogen.", "rates": {"about": "Rates are by transition-state theory, from each named method's energies on r²SCAN+rVV10's structures, with a value for each temperature. The spread is the range of the methods' logarithms. rev-vdW-DF2 and optB88-vdW are close kin, so their agreement shows little. Gases are ideal, with their translation, rigid rotation, symmetry number and spin. Calculated vibrations are r²SCAN+rVV10's harmonic ones, of the whole molecule and of the surface's light atoms that it engages. A small imaginary one counts as real, and any under 50 cm⁻¹ is raised to that. Estimated vibrations come from a rule of ours, which turns a gas's rigid motions into soft vibrations and is fitted to calculated ones, so their prefactors are only typical ones. On 919 calculated states, most of them outside that fit, it misses the free energy's thermal part by 12% on average (about 13-fold in a rate at 280 °C), and by far more with bulky ligands, so it's shifted to match a like calculated state where there is one. Every site is taken to cover 0.2 nm², to match the calculated one, to ignore its neighbours and to trap each molecule that strikes it while it's empty. Desorption follows from that by detailed balance. “At once” marks a constant over kT/h, about 10¹³ s⁻¹, where this theory fails and no spread is given. A reaction's rate is how fast an unreacted site is converted for good, if that were its only reaction. A product can fall back until its by-product leaves, or until a further step uses it up, which is assumed to take a second. Only the time that a site spends unreacted is counted, so a rate can exceed that step's. An H atom that splits off an arriving molecule on a metal is assumed not to return. The rate includes the wait for a molecule, so it can't exceed the collisions, and methods that all reach that limit may still differ on the barrier. Tunnelling, other conformers and a weakly bound molecule's free gliding are left out, so the spread isn't the whole error. These are single steps on an ideal face, and not rates of growth.", "celsius": [150, 250, 350], "pressures_Pa": {"precursor": 10, "co-reactant": 100}}, "surfaces": {"Mo(110)": {"is": "bare Mo(110)", "work_function_eV": {"r²SCAN+rVV10": 4.74}}, "chlorinated HfO₂": {"is": "chlorinated monoclinic HfO₂(-111), with 2.3 terminal Cl and 6.9 bridging Cl per nm²", "note": "Its Cl are crowded, as close as about 3 Å, so taking one off also releases strain.", "slab's_band_edges_from_the_vacuum_eV": {"r²SCAN+rVV10": {"highest_filled": -7.85, "lowest_empty": -4.2}, "HSE06-D3(BJ)": {"highest_filled": -8.45, "lowest_empty": -3.81}}}}, "precursor_on_the_clean_surfaces": {"chlorinated HfO₂": {"cell": "1.31 nm², 120 atoms before the gas, 1×1 k-points and 540 eV", "whole_molecule": {"held_by": "no bond or hydrogen bond, going by distances", "shortest_distances_Å": {"its H to the face's Cl": 2.76}, "bader_charge_of_the_bound_molecule_e": 0.35, "binding_energy_eV": {"r²SCAN+rVV10": -0.95, "rev-vdW-DF2": -0.91, "optB88-vdW": -1.23, "HSE06-D3(BJ)": -0.95, "spread": "0.32 eV (34%)"}, "vibrations": "calculated", "desorption": {"log10_prefactor_per_second_at_250_C": 18.0, "log10_rate_constant_per_second": {"r²SCAN+rVV10": [8.3, 10.2, 11.4], "rev-vdW-DF2": [8.7, 10.5, 11.7], "optB88-vdW": [4.9, 7.4, 9.1], "HSE06-D3(BJ)": [8.2, 10.1, 11.4], "spread": [3.8, 3.1, 2.6]}}}, "fastest_reaction_by_r²SCAN+rVV10_at_250_C": {"equation": "Mo(PhEt)₂ → Mo(PhEt)* + PhEt", "doubts": ["Some of these results are doubtful; see the notes after them."], "sort": "loss of its PhEt to the gas", "lengths_at_its_top_Å": {"Mo–C, parting": 3.93, "Mo–Cl, forming": 2.52}, "reaction_energy_with_the_by_product_in_the_gas_eV": {"r²SCAN+rVV10": 0.32, "rev-vdW-DF2": 0.3, "optB88-vdW": 0.1, "HSE06-D3(BJ)": 0.2, "spread": "0.22 eV (69%)"}, "desorption_barrier_of_the_by_product_eV": {"r²SCAN+rVV10": 0.45, "rev-vdW-DF2": 0.4, "optB88-vdW": 0.58, "HSE06-D3(BJ)": 0.57, "spread": "0.18 eV (40%)"}, "vibrations": "calculated", "log10_prefactor_per_second_at_250_C": 13.5, "notes_on_the_results": {"doubts": ["The total spin changes on its way, and that crossing wasn't calculated.", "Its saddle is very loose, or another motion's."]}}, "notes_on_the_results": {"doubts": ["In r²SCAN+rVV10 both the bound molecule and the face have gained spin, so an electron has probably moved between them, and the binding includes that."]}}}, "co_reactant_on_the_clean_surface": {"Mo(110)": {"cell": "1.12 nm², 64 atoms before the gas, 3×3 k-points and 510 eV", "whole_molecule": {"held_by": "2 bonds between its H and the face's Mo", "shortest_distances_Å": {"its H to the face's Mo": 1.88}, "its_most_stretched_bond": "H–H, by 17%", "bader_charge_of_the_bound_molecule_e": -0.17, "binding_energy_eV": {"r²SCAN+rVV10": -0.5, "rev-vdW-DF2": -0.4, "optB88-vdW": -0.35, "spread": "0.15 eV (30%)"}, "vibrations": "calculated", "desorption": {"log10_prefactor_per_second_at_250_C": 14.5, "log10_rate_constant_per_second": {"r²SCAN+rVV10": [9.2, 10.2, 10.9], "rev-vdW-DF2": [10.3, 11.1, 11.7], "optB88-vdW": [10.9, 11.6, 12.1], "spread": [1.7, 1.4, 1.2]}}}, "fastest_reaction_by_r²SCAN+rVV10_at_250_C": {"equation": "H₂ → H* + H*", "sort": "scission of its H–H bond", "lengths_at_its_top_Å": {"H–H, parting": 1.06}, "bader_charge_of_the_gas's_atoms_at_its_end_e": -0.98, "barrier_eV": {"r²SCAN+rVV10": 0.05, "rev-vdW-DF2": 0.07, "optB88-vdW": 0.08, "spread": "0.03 eV"}, "top_eV": {"r²SCAN+rVV10": -0.45, "rev-vdW-DF2": -0.34, "optB88-vdW": -0.27, "spread": "0.18 eV (40%)"}, "reaction_energy_eV": {"r²SCAN+rVV10": -1.62, "rev-vdW-DF2": -1.41, "optB88-vdW": -1.33, "spread": "0.29 eV (18%)"}, "vibrations": "calculated"}, "log10_rate_of_the_fastest_reaction_per_site_per_second": {"r²SCAN+rVV10": [6.3, 6.2, 6.2], "rev-vdW-DF2": [6.3, 6.2, 6.1], "optB88-vdW": [6.2, 6.2, 6.1], "spread": [0.1, 0.0, 0.1]}}}, "comparison": {"about": "These are calculated steps on ideal slabs, and no forecast of whether or where a film grows, even where the methods agree. A rule that we built on such steps called 22 of 50 published cases of selective deposition rightly (44%), where always saying “no selectivity” gets 25. What follows comes from the same states as the rates above. The precursor's uptake is how often an empty site gains it for at least a second. Where the bound molecule stays that long, every collision is assumed to count, less any that a calculated saddle before that state turns back. Otherwise it's the collisions times the chance of its likeliest reaction that leaves its central atom there. It has a range where a product can fall back or carry that atom off, or where the whole molecule, if it ignored its neighbours, would fill most sites but leaves within a second, as the further step that uses that state up takes a second or no time. Where r²SCAN+rVV10 has a by-product leave within that second, its calculated exit is the further step, and gives no range.", "log10_of_the_precursor's_uptake_on_Mo(110)_over_that_on_chlorinated HfO₂": {"r²SCAN+rVV10": [15.0, 13.0, 11.6], "rev-vdW-DF2": [16.6, 14.3, 12.7], "optB88-vdW": [10.4, 9.3, 8.5], "spread": [6.2, 5.0, 4.2]}, "at_250_C": "By r²SCAN+rVV10, on Mo(110) the precursor binds by 4.0 eV and stays, and is assumed to be taken up at every collision, which is an upper limit, as any barrier on its way in is left out. On Mo(110) its bound state already has a bond far longer than in the gas, and so is partly reacted. On chlorinated HfO₂ the precursor is taken up by reacting (Mo(PhEt)₂ → Mo(PhEt)* + PhEt), at about 10^-9 s⁻¹. On chlorinated HfO₂ that reaction may have an easier way than the one that is given, so the rate may be too low. Its calculated uptake is at least tenfold faster on Mo(110) by all 3 methods."}, "run_times": {"about": "Measured hours of all the calculations that this pair draws on, most of which other records share. A card is a GPU.", "programs": ["dft", "dft", "PET-MAD-S 1.6.0", "simple-dftd3 1.7"], "r²SCAN+rVV10": {"core_hours": 1244.41}, "rev-vdW-DF2": {"core_hours": 42.38}, "optB88-vdW": {"core_hours": 46.56}, "HSE06-D3(BJ)": {"core_hours": 68.06}, "searches, and other runs": {"core_hours": 169.7, "card_hours": 0.1}}}